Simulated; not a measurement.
{"formula": "Zr2C", "space_group": "R-3m", "property": "orbital make-up of the electronic states", "method": {"name": "r²SCAN, with Löwdin's projections of the states", "program": "our DFT code", "known_error": "In our tests on 61 crystals, our DFT code and VASP agreed within 0.05 eV on a centre and 1 point on a share nine times in ten, but another choice of orbitals often changes a share by 10 to 60% of itself, and typically moves a centre by 0.1 eV, or by 0.3 for an early metal's d and 0.7 for a metal's p."}, "notes": ["Our DFT code projects the states on free atoms' orbitals, made orthogonal by Löwdin's method, and our own script averages over energy, so counts and shares are approximate.", "A shell's centre is the mean energy of the middle 80% of its filled states, over all its element's atoms, and its marks are the means around their 10% and 90% points. Its count includes its share of the bonds, so a formally empty shell has one too.", "Energies are from the Fermi level, and states are counted down to −17 eV. A shell may have gaps between its marks, so its centre is a mean and needn't be a level. Weight in a distant band can pull a mark far out, and the centre too.", "Densities of states are of both spins, and are converged to about 5%, except beside narrow peaks and in dips. Those at the Fermi level are averaged over about 0.1 eV, so beside a steep edge they take in its tail.", "The rest of the states lies in shells that aren't named, such as most elements' outer s, or in no orbital, as between the atoms. Most metals' empty p shells aren't projected on, so their neighbours' counts and shares take in part of that weight."], "values": {"filled_shells": {"Zr 4d": {"electrons_per_atom": 2.9, "centre_eV": -2.23, "lower_mark_eV": null, "upper_mark_eV": -0.5}, "C 2p": {"electrons_per_atom": 3.3, "centre_eV": -3.36, "lower_mark_eV": -4.5, "upper_mark_eV": -2.3}}, "states_at_the_fermi_level_per_eV_per_atom": 0.53, "mean_states_per_eV_per_atom_in_ranges_from_the_fermi_level": {"−1.5 to 0 eV": 0.74, "−0.3 to 0 eV": 0.36, "0 to 0.3 eV": 0.76, "0 to 1.5 eV": 0.62}, "shares_at_the_fermi_level_percent": {"Zr 4d": 88, "C 2p": 4, "the rest": 8}, "states_at_the_fermi_level_per_eV_per_atom_of_its_element": {"Zr 4d": 0.69, "C 2p": 0.069}}, "structure": {"cell": {"a": 3.339, "c": 16.161}, "sites": [["Zr", "6c", 0, 0, 0.2559], ["C", "3a", 0, 0, 0]], "relaxed_in": "r²SCAN", "starting_structure": "a calculated one from the Alexandria database"}, "ground_state": {"method": "r²SCAN", "program": "our DFT code", "energy_above_hull_meV_per_atom": 25, "magnetic_order": "none"}, "notes_on_the_results": {"notes": ["Part of Zr 4d lies far down, among the s bands, which pull its lower mark down to −6.5 eV, so that isn't given as a value.", "Within 1.5 eV of the Fermi level the density of states, per eV and atom and averaged over about 0.1 eV, is highest (1.12) at −0.80 eV. It stays above half of that from −1.68 to −0.53 eV, which reaches beyond those 1.5 eV. Within 1.5 eV of the Fermi level it is lowest (0.29) at −0.30 eV.", "The remaining notes are on the crystal's structure and ground state.", "The crystal lies 25 meV per atom above another structure of this formula, one built by analogy with a form of Ti₂C, in space group Fd-3m."]}, "run_times": {"this_property": ["Our DFT code, r²SCAN single point with density of states (3 atoms, 12×12×12 k-mesh, 23×23×23 k-mesh for the density of states): 21 s on 4 vCPUs (AMD EPYC)."]}}